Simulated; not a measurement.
{"formula": "BaYFe2O5", "space_group": "Pmma", "property": "magnetic ground state among collinear orders", "method": {"name": "r²SCAN+U (U = 2.5 eV on Fe)", "program": "dft", "known_error": "On oxides and halides with a U in our tests, it told rightly whether a magnet has a net moment or is an antiferromagnet in 158 of 184, missed measured ordered moments by 0.3 μB on average, and gave an order to 10 of 11 that really have none. Its competing phases and elements may have used one too. Put on one zero, their energies agreed within 0.13 meV per atom in nine of ten, but about one magnetic run in fifty ended in another state."}, "notes": ["The moments are spins alone, and a site's is that within a sphere whose radius is about 0.4 of its atom's shortest bond.", "A label such as Fe1 counts that element's sites, in the structure's order.", "In our tests on oxides, the gap in r²SCAN with a U missed measured ones by 0.5 eV on average, and was about as often too wide as too narrow."], "caution": "Some of these results are doubtful; see the notes after them.", "values": {"magnetic_order": "antiferromagnetic", "kind_of_order_is_decided_in_this_method": true, "net_moment_μB_per_formula_unit": 0.0, "site_moments_μB": {"Fe1": [3.73, -3.73], "Fe2": [3.23, -3.23], "O3": [0.14, -0.14], "O4": [0.08, -0.08]}, "list_of_orders": [{"order": "the ground state's order (spins opposed in all of the Fe1–Fe2 pairs at 3.63 Å, all of the Fe1–Fe1 pairs at 3.88 Å, all of the Fe2–Fe2 pairs at 3.88 Å, all of the Fe1–Fe2 pairs at 3.97 Å and all at 4.03 Å)", "energy_meV_per_magnetic_atom": -164}, {"order": "spins opposed in none of the Fe1–Fe2 pairs at 3.63 Å, all of the Fe1–Fe1 pairs at 3.88 Å, all of the Fe2–Fe2 pairs at 3.88 Å, all of the Fe1–Fe2 pairs at 3.97 Å and all at 4.03 Å", "energy_meV_per_magnetic_atom": -157}, {"order": "spins opposed in all of the Fe1–Fe2 pairs at 3.63 Å, all of the Fe1–Fe1 pairs at 3.88 Å, all of the Fe2–Fe2 pairs at 3.88 Å, all of the Fe1–Fe2 pairs at 3.97 Å and half at 4.03 Å", "energy_meV_per_magnetic_atom": -148}, {"order": "parallel spins", "energy_meV_per_magnetic_atom": 0}]}, "structure": {"cell": {"a": 8.069, "b": 3.844, "c": 7.568}, "sites": [["Ba", "2a", 0, 0, 0], ["Y", "2c", 0, 0, 0.5], ["Fe", "2f", 0.25, 0.5, 0.255], ["Fe", "2f", 0.25, 0.5, 0.731], ["O", "2e", 0.25, 0, 0.3143], ["O", "2e", 0.25, 0, 0.6775], ["O", "2f", 0.25, 0.5, 0.0051], ["O", "4j", 0.0127, 0.5, 0.3126]], "relaxed_in": "r²SCAN+U (U = 2.5 eV on Fe)", "starting_structure": "a measured one from the Crystallography Open Database"}, "measured": ["The measured magnetic order is antiferromagnetic (quoted by Chang et al., arXiv:cond-mat/0702181, 2007).", "A real order can be non-collinear, or repeat over a longer distance than any of the few arrangements that are calculated."], "ground_state": {"method": "r²SCAN+U", "program": "dft", "energy_above_hull_meV_per_atom": 19}, "notes_on_the_results": {"notes": ["By their coarse meshes of k-points, the list's energies can be several meV off.", "The lowest calculated mixture of competing phases rests on the fitted energy of Fe, with which that metal's compounds are usually off by 0.1 eV for each of its atoms, and seldom by over 0.3. Alloys and other metal-rich compounds of Fe are left out in r²SCAN+U, and one of them might lower the mixture.", "Spins are opposed in all of the Fe1–Fe2 pairs at 3.60 Å and in all of the Fe1–Fe1 pairs at 3.84 Å. The pairs that O bridges at over 140° are Fe–O–Fe at 3.84 to 4.04 Å (154 to 180°), all opposed.", "This is the lowest state found from 27 collinear starts. The list's distances and energies, per Fe, are from rougher runs with fewer k-points, on the structure relaxed from parallel spins. With the two compared states relaxed and with the full k-points, this state lies 169 meV per Fe below parallel spins. The list leaves out further states, from −140 up.", "The electrons with a U may settle in several states, and this is the lowest that a search found in this cell."]}}